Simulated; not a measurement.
{"material": "Ta on AlN(0001)", "family": "contacts to nitride semiconductors", "design": {"semiconductor": "AlN", "face": "(0001)", "contact": "Ta"}, "name": "Ta on AlN(0001)", "semiconductor": "AlN", "semiconductor_face": "(0001)", "contact": "Ta", "contact_structure": "bcc", "contact_space_group": "Im-3m", "spin": "none, so any magnetic order is left out", "terminating_element": null, "segregated_element": null, "method": "Periodic cells of alternating semiconductor and contact, each with two interfaces and its own orientation of the contact, which takes the strain. The learned potential PET-MAD chose each cell's endings and arrangement. Our DFT code then relaxed all but the semiconductor's middle in r²SCAN (PAW, 480 eV). A barrier joins r²SCAN's Fermi level to the bulk's HSE06 band edges through the electrostatic potential in that middle, with spin–orbit coupling in the valence edge. It is the named face's, and the interface energy is the mean of that face's and the opposite one's. The interface energy is against the bulk semiconductor and the strained contact, whose strain energy is the learned potential's, at the chemical potentials given, which are in the middle of any range that is left free, and against the pure element for any added atoms. That with no reservoir has each cell at the potentials that favour it least, of those that the two crystals allow. A relaxation has settled once its forces are under 0.12 eV/Å and the next step promises under 0.03 eV, or once they are under 0.35 eV/Å and two steps have gained under 0.03 eV.", "check_against_measurements": {"summary": "This method failed its comparison with measurements on such contacts. Against published electron barriers of 13 contacts on GaN and AlN, it was 1.16 eV off (root mean square), though studies of n-type and p-type layers differ by more than that among themselves. Within one study, the difference between two contacts was 1.00 eV off, which is worse than the 0.42 eV of predicting none. AlGaN₂, BN, most compounds and interface energies are unchecked. That comparison came before the search was made to favour stoichiometric faces, and a rerun of most of its cases was still worse than predicting none. The calculated gaps of GaN and AlN are 3.15 and 5.61 eV, against a measured 3.43 (Liu et al., MRS Proceedings) and 6.02 (Physical Review B 82, 075208, 2010). So these values are this method's, and aren't known to be a real contact's.", "properties": {}}, "notes": ["on this polar face the barrier is rough, as the potential's slope in the semiconductor's middle is followed in a straight line to the face", "every interface is clean and at 0 K; the search lets the outer 3 to 4 Å of each crystal mix, which for a reactive metal can take up most or all of the contact, as that may be only 11 Å thick", "the search is short and can miss the lowest arrangement, and the barriers have no image lowering or band bending", "the k-mesh is shifted to leave out the zone's centre, so states at a band's very edge aren't sampled; a negative barrier means that the Fermi level lies in the band, and its size is rough", "VASP supplied the band edges' small steps from the k-mesh to the true extrema, and the spin–orbit shift", "in choosing the cells, any more or less N than a stoichiometric face has was priced at whichever end of the semiconductor's range of chemical potentials favours it least", "the search could add or remove outer atoms, so the element that meets the contact needn't be the one that usually ends this face"], "electron_barrier_eV": 2.66, "hole_barrier_eV": 2.95, "hse06_band_gap_eV": 5.61, "interface_energy_J_per_m2": 1.99, "interface_energy_with_no_reservoir_J_per_m2": 1.99, "values_are": "means over the cells", "cells_without_a_result": 0, "barrier_standard_error_eV": 0.19, "barrier_standard_error_is": "from the 0.27 eV by which such a contact's cells usually scatter", "chemical_potentials_against_the_elements_eV": {"Al": -1.63, "N": -1.63, "Ta": 0.0}, "cells": [{"contact_face": "(110)", "contact_strains_percent": [0.0, -3.9], "area_angstrom2": 66.8, "formula": "Al72N72Ta53", "electron_barrier_eV": 2.67, "hole_barrier_eV": 2.94, "interface_energy_J_per_m2": 1.99, "rough_electron_barrier_at_the_opposite_face_eV": 1.99, "k_mesh": [6, 2, 1], "largest_force_eV_per_angstrom": 0.043, "relaxation_settled": true, "thickest_mixed_layer_angstrom": 0.0, "contact_atoms": 53, "contact_atoms_over_3.6_angstrom_from_the_semiconductors": 36, "structure_from_the_learned_potential": {"lattice_angstrom": [[0.0, 5.38, 0.0], [-12.424, 0.0, 0.0], [-4.107, -0.565, 36.729]], "species": ["Ta", "Ta", "Ta", "Ta", "Ta", "Ta", "Ta", "Ta", "Ta", "Ta", "Ta", "Ta", "Ta", "Ta", "Ta", "Ta", "Ta", "Ta", "N", "N", "N", "N", "N", "N", "N", "N", "Al", "Al", "Al", "Al", "Al", "Al", "Al", "Al", "N", "N", "N", "N", "N", "N", "N", "N", "Al", "Al", "Al", "Al", "Al", "Al", "Al", "Al", "N", "N", "N", "N", "N", "N", "N", "N", "Al", "Al", "Al", "Al", "Al", "Al", "Al", "Al", "N", "N", "N", "N", "N", "N", "N", "N", "Al", "Al", "Al", "Al", "Al", "Al", "Al", "Al", "N", "N", "N", "N", "N", "N", "N", "N", "Al", "Al", "Al", "Al", "Al", "Al", "Al", "Al", "N", "N", "N", "N", "N", "N", "N", "N", "Al", "Al", "Al", "Al", "Al", "Al", "Al", "Al", "N", "N", "N", "N", "N", "N", "N", "N", "Al", "Al", "Al", "Al", "Al", "Al", "Al", "Al", "N", "N", "N", "N", "N", "N", "N", "N", "Al", "Al", "Al", "Al", "Al", "Al", "Al", "Al", "N", "N", "N", "N", "N", "N", "N", "N", "Al", "Al", "Al", "Al", "Al", "Al", "Al", "Al", "Ta", "Ta", "Ta", "Ta", "Ta", "Ta", "Ta", "Ta", "Ta", "Ta", "Ta", "Ta", "Ta", "Ta", "Ta", "Ta", "Ta", "Ta", "Ta", "Ta", "Ta", "Ta", "Ta", "Ta", "Ta", "Ta", "Ta", "Ta", "Ta", "Ta", "Ta", "Ta", "Ta", "Ta", "Ta"], "cartesian_positions_angstrom": [[-1.141, 4.271, -14.783], [-12.187, 1.871, -14.772], [-2.519, 1.314, -14.781], [-3.895, 3.733, -14.757], [-10.792, 4.884, -14.734], [-5.268, 0.75, -14.726], [-6.657, 3.11, -14.696], [-9.41, 2.496, -14.702], [-8.037, 0.1, -14.684], [-11.448, 3.257, -12.462], [-10.075, 0.92, -12.374], [-5.973, 4.727, -12.374], [-0.383, 0.273, -12.363], [-7.366, 1.676, -12.338], [-1.759, 2.745, -12.303], [-8.732, 3.978, -12.299], [-4.552, 2.356, -12.295], [-3.146, 5.265, -12.288], [-9.297, -0.004, -10.382], [-10.851, 2.683, -10.377], [-7.753, 2.71, -10.35], [-6.209, 0.008, -10.299], [-0.008, 0.013, -10.276], [-1.56, 2.688, -10.222], [-4.658, 2.662, -10.215], [-3.116, 5.359, -10.204], [-10.863, 4.492, -9.711], [-9.297, 1.809, -9.696], [-12.412, 1.806, -9.676], [-7.74, 4.5, -9.66], [-1.55, 4.48, -9.639], [-6.2, 1.79, -9.63], [-4.657, 4.466, -9.629], [-3.098, 1.773, -9.62], [-10.861, 4.48, -7.832], [-9.316, 1.79, -7.828], [-7.771, 4.482, -7.801], [-12.409, 1.797, -7.8], [-6.227, 1.79, -7.773], [-4.672, 4.48, -7.763], [-1.546, 4.483, -7.769], [-3.106, 1.79, -7.753], [-10.866, 2.693, -7.18], [-12.414, 0.001, -7.176], [-9.323, 0.001, -7.178], [-1.544, 2.687, -7.16], [-7.774, 2.69, -7.163], [-4.662, 2.685, -7.149], [-3.105, 5.374, -7.15], [-6.219, 5.376, -7.15], [-9.32, 0.002, -5.297], [-10.866, 2.692, -5.296], [-6.218, 5.378, -5.276], [-7.771, 2.691, -5.286], [-3.106, 5.375, -5.273], [-4.663, 2.687, -5.273], [0.008, -0.0, -5.292], [-1.548, 2.687, -5.279], [-10.87, 4.483, -4.671], [0.004, 1.792, -4.672], [-7.77, 4.483, -4.667], [-9.32, 1.793, -4.669], [-4.66, 4.481, -4.665], [-6.216, 1.793, -4.666], [-1.549, 4.482, -4.671], [-3.104, 1.791, -4.668], [-10.871, 4.483, -2.781], [0.0, 1.793, -2.781], [-7.765, 4.483, -2.781], [-9.318, 1.793, -2.781], [-4.659, 4.483, -2.781], [-6.212, 1.793, -2.781], [-1.553, 4.483, -2.781], [-3.106, 1.793, -2.781], [-9.318, 0.0, -2.193], [-10.871, 2.69, -2.193], [-6.212, 5.38, -2.193], [-7.765, 2.69, -2.193], [-3.106, 5.38, -2.193], [-4.659, 2.69, -2.193], [0.0, 0.0, -2.193], [-1.553, 2.69, -2.193], [-9.318, 0.0, -0.294], [-10.871, 2.69, -0.294], [-6.212, 5.38, -0.294], [-7.765, 2.69, -0.294], [-3.106, 5.38, -0.294], [-4.659, 2.69, -0.294], [0.0, 0.0, -0.294], [-1.553, 2.69, -0.294], [-10.871, 4.483, 0.294], [0.0, 1.793, 0.294], [-7.765, 4.483, 0.294], [-9.318, 1.793, 0.294], [-4.659, 4.483, 0.294], [-6.212, 1.793, 0.294], [-1.553, 4.483, 0.294], [-3.106, 1.793, 0.294], [-10.871, 4.483, 2.193], [0.0, 1.793, 2.193], [-7.765, 4.483, 2.193], [-9.318, 1.793, 2.193], [-4.659, 4.483, 2.193], [-6.212, 1.793, 2.193], [-1.553, 4.483, 2.193], [-3.106, 1.793, 2.193], [-9.318, 0.0, 2.781], [-10.871, 2.69, 2.781], [-6.212, 5.38, 2.781], [-7.765, 2.69, 2.781], [-3.106, 5.38, 2.781], [-4.659, 2.69, 2.781], [0.0, 0.0, 2.781], [-1.553, 2.69, 2.781], [-9.319, 0.001, 4.692], [-10.873, 2.688, 4.694], [-6.21, 5.383, 4.691], [-7.765, 2.693, 4.691], [-3.105, 5.379, 4.692], [-4.656, 2.692, 4.691], [-0.002, -0.003, 4.694], [-1.554, 2.687, 4.693], [-10.872, 4.482, 5.258], [-0.003, 1.79, 5.261], [-7.763, 4.488, 5.255], [-9.318, 1.796, 5.256], [-4.657, 4.485, 5.261], [-6.209, 1.798, 5.257], [-1.556, 4.479, 5.263], [-3.106, 1.791, 5.263], [-7.761, 4.497, 7.174], [-9.314, 1.8, 7.178], [-6.209, 1.807, 7.176], [-10.87, 4.48, 7.182], [-4.658, 4.489, 7.182], [-0.002, 1.783, 7.185], [-1.557, 4.472, 7.187], [-3.109, 1.789, 7.184], [-9.317, 0.006, 7.722], [-7.761, 2.706, 7.721], [-6.207, 0.017, 7.727], [-10.874, 2.684, 7.728], [-0.005, 5.367, 7.737], [-4.655, 2.698, 7.739], [-1.557, 2.678, 7.745], [-3.105, 5.378, 7.749], [-7.762, 2.727, 9.649], [-9.317, 0.012, 9.652], [-6.206, 0.041, 9.652], [-10.876, 2.671, 9.659], [-0.005, 5.341, 9.667], [-4.655, 2.71, 9.666], [-1.557, 2.655, 9.675], [-3.103, 5.372, 9.68], [-9.301, 1.808, 10.202], [-10.858, 4.465, 10.207], [-7.75, 4.522, 10.216], [-6.213, 1.836, 10.231], [-12.423, 1.75, 10.23], [-4.671, 4.508, 10.247], [-1.558, 4.441, 10.256], [-3.122, 1.785, 10.269], [-9.337, 0.052, 12.414], [-10.846, 2.656, 12.414], [-12.365, 5.258, 12.447], [-7.826, 2.824, 12.448], [-3.049, 5.275, 12.476], [-1.491, 2.503, 12.478], [-4.717, 2.808, 12.492], [-6.292, 0.189, 12.493], [-10.087, 4.035, 14.76], [-11.46, 1.131, 14.768], [-8.711, 1.56, 14.766], [-3.183, 2.874, 14.832], [-0.413, 3.556, 14.815], [-4.559, 5.206, 14.836], [-7.335, 4.517, 14.819], [-1.78, 0.553, 14.875], [-5.964, 2.143, 14.875], [-9.398, 0.135, 17.176], [-8.021, 3.1, 17.181], [-6.637, 0.703, 17.202], [-12.148, 4.97, 17.194], [-10.774, 2.554, 17.183], [-2.491, 4.357, 17.223], [-1.102, 1.99, 17.214], [-5.244, 3.717, 17.214], [-3.866, 1.347, 17.216], [-10.086, 4.036, 19.606], [-8.711, 1.638, 19.593], [-7.33, 4.622, 19.583], [-0.405, 3.444, 19.619], [-11.457, 1.051, 19.618], [-3.166, 2.84, 19.599], [-1.78, 0.453, 19.61], [-5.946, 2.234, 19.578], [-4.555, 5.227, 19.588]]}, "structure_relaxed_in_r2scan": {"lattice_angstrom": [[0.0, 5.38, 0.0], [-12.424, 0.0, 0.0], [-4.117, -0.606, 36.803]], "species": ["Ta", "Ta", "Ta", "Ta", "Ta", "Ta", "Ta", "Ta", "Ta", "Ta", "Ta", "Ta", "Ta", "Ta", "Ta", "Ta", "Ta", "Ta", "N", "N", "N", "N", "N", "N", "N", "N", "Al", "Al", "Al", "Al", "Al", "Al", "Al", "Al", "N", "N", "N", "N", "N", "N", "N", "N", "Al", "Al", "Al", "Al", "Al", "Al", "Al", "Al", "N", "N", "N", "N", "N", "N", "N", "N", "Al", "Al", "Al", "Al", "Al", "Al", "Al", "Al", "N", "N", "N", "N", "N", "N", "N", "N", "Al", "Al", "Al", "Al", "Al", "Al", "Al", "Al", "N", "N", "N", "N", "N", "N", "N", "N", "Al", "Al", "Al", "Al", "Al", "Al", "Al", "Al", "N", "N", "N", "N", "N", "N", "N", "N", "Al", "Al", "Al", "Al", "Al", "Al", "Al", "Al", "N", "N", "N", "N", "N", "N", "N", "N", "Al", "Al", "Al", "Al", "Al", "Al", "Al", "Al", "N", "N", "N", "N", "N", "N", "N", "N", "Al", "Al", "Al", "Al", "Al", "Al", "Al", "Al", "N", "N", "N", "N", "N", "N", "N", "N", "Al", "Al", "Al", "Al", "Al", "Al", "Al", "Al", "Ta", "Ta", "Ta", "Ta", "Ta", "Ta", "Ta", "Ta", "Ta", "Ta", "Ta", "Ta", "Ta", "Ta", "Ta", "Ta", "Ta", "Ta", "Ta", "Ta", "Ta", "Ta", "Ta", "Ta", "Ta", "Ta", "Ta", "Ta", "Ta", "Ta", "Ta", "Ta", "Ta", "Ta", "Ta"], "cartesian_positions_angstrom": [[-1.138, 4.294, -14.78], [-12.191, 1.889, -14.774], [-2.505, 1.346, -14.76], [-3.875, 3.776, -14.758], [-10.792, 4.904, -14.75], [-5.241, 0.8, -14.743], [-6.628, 3.161, -14.713], [-9.403, 2.526, -14.72], [-8.016, 0.139, -14.704], [-11.459, 3.291, -12.483], [-10.086, 0.951, -12.415], [-5.975, 4.781, -12.351], [-0.387, 0.282, -12.31], [-7.356, 1.719, -12.364], [-1.756, 2.774, -12.258], [-8.74, 4.02, -12.285], [-4.561, 2.412, -12.266], [-3.157, 5.286, -12.253], [-9.292, 0.004, -10.368], [-10.847, 2.715, -10.328], [-7.756, 2.695, -10.328], [-6.209, -0.02, -10.237], [-0.012, 0.043, -10.224], [-1.567, 2.707, -10.176], [-4.658, 2.656, -10.172], [-3.117, 5.367, -10.163], [-10.861, 4.513, -9.719], [-9.302, 1.811, -9.703], [-12.405, 1.84, -9.683], [-7.745, 4.488, -9.655], [-1.55, 4.5, -9.641], [-6.205, 1.778, -9.644], [-4.656, 4.459, -9.634], [-3.099, 1.778, -9.622], [-10.861, 4.49, -7.803], [-9.317, 1.789, -7.802], [-7.777, 4.476, -7.771], [-12.409, 1.809, -7.772], [-6.229, 1.785, -7.752], [-4.668, 4.476, -7.734], [-1.546, 4.49, -7.741], [-3.105, 1.79, -7.726], [-10.865, 2.701, -7.188], [-12.414, 0.012, -7.186], [-9.324, 0.003, -7.18], [-1.545, 2.694, -7.167], [-7.775, 2.684, -7.169], [-4.664, 2.681, -7.158], [-3.106, 5.375, -7.156], [-6.218, 5.372, -7.161], [-9.319, 0.004, -5.282], [-10.864, 2.695, -5.285], [-6.218, 5.377, -5.267], [-7.771, 2.69, -5.275], [-3.107, 5.375, -5.26], [-4.664, 2.685, -5.263], [0.009, 0.004, -5.28], [-1.548, 2.689, -5.267], [-10.87, 4.485, -4.681], [0.005, 1.796, -4.683], [-7.769, 4.483, -4.678], [-9.32, 1.794, -4.678], [-4.66, 4.48, -4.676], [-6.216, 1.792, -4.676], [-1.548, 4.484, -4.682], [-3.104, 1.792, -4.679], [-10.871, 4.483, -2.781], [0.0, 1.793, -2.781], [-7.765, 4.483, -2.781], [-9.318, 1.793, -2.781], [-4.659, 4.483, -2.781], [-6.212, 1.793, -2.781], [-1.553, 4.483, -2.781], [-3.106, 1.793, -2.781], [-9.318, 0.0, -2.193], [-10.871, 2.69, -2.193], [-6.212, 5.38, -2.193], [-7.765, 2.69, -2.193], [-3.106, 5.38, -2.193], [-4.659, 2.69, -2.193], [0.0, 0.0, -2.193], [-1.553, 2.69, -2.193], [-9.318, 0.0, -0.294], [-10.871, 2.69, -0.294], [-6.212, 5.38, -0.294], [-7.765, 2.69, -0.294], [-3.106, 5.38, -0.294], [-4.659, 2.69, -0.294], [0.0, 0.0, -0.294], [-1.553, 2.69, -0.294], [-10.871, 4.483, 0.294], [0.0, 1.793, 0.294], [-7.765, 4.483, 0.294], [-9.318, 1.793, 0.294], [-4.659, 4.483, 0.294], [-6.212, 1.793, 0.294], [-1.553, 4.483, 0.294], [-3.106, 1.793, 0.294], [-10.871, 4.483, 2.193], [0.0, 1.793, 2.193], [-7.765, 4.483, 2.193], [-9.318, 1.793, 2.193], [-4.659, 4.483, 2.193], [-6.212, 1.793, 2.193], [-1.553, 4.483, 2.193], [-3.106, 1.793, 2.193], [-9.318, 0.0, 2.781], [-10.871, 2.69, 2.781], [-6.212, 5.38, 2.781], [-7.765, 2.69, 2.781], [-3.106, 5.38, 2.781], [-4.659, 2.69, 2.781], [0.0, 0.0, 2.781], [-1.553, 2.69, 2.781], [-9.32, 0.001, 4.679], [-10.871, 2.689, 4.68], [-6.211, 5.382, 4.678], [-7.767, 2.692, 4.678], [-3.105, 5.379, 4.678], [-4.658, 2.691, 4.677], [-0.0, -0.002, 4.681], [-1.553, 2.688, 4.68], [-10.871, 4.482, 5.276], [-0.0, 1.791, 5.275], [-7.765, 4.486, 5.271], [-9.318, 1.794, 5.275], [-4.658, 4.484, 5.273], [-6.212, 1.797, 5.27], [-1.554, 4.481, 5.275], [-3.107, 1.791, 5.275], [-7.764, 4.491, 7.168], [-9.317, 1.796, 7.176], [-6.212, 1.803, 7.166], [-10.869, 4.48, 7.179], [-4.661, 4.486, 7.171], [-0.0, 1.786, 7.176], [-1.556, 4.477, 7.176], [-3.11, 1.789, 7.174], [-9.316, 0.003, 7.767], [-7.762, 2.7, 7.761], [-6.21, 0.012, 7.759], [-10.873, 2.685, 7.77], [-0.004, 5.37, 7.769], [-4.659, 2.695, 7.769], [-1.557, 2.681, 7.768], [-3.108, 5.376, 7.775], [-7.76, 2.715, 9.657], [-9.315, 0.01, 9.67], [-6.211, 0.026, 9.65], [-10.877, 2.677, 9.673], [-0.005, 5.353, 9.667], [-4.662, 2.702, 9.666], [-1.556, 2.667, 9.661], [-3.108, 5.374, 9.674], [-9.303, 1.808, 10.271], [-10.866, 4.473, 10.273], [-7.749, 4.509, 10.281], [-6.216, 1.815, 10.288], [-12.434, 1.762, 10.286], [-4.676, 4.5, 10.294], [-1.56, 4.451, 10.295], [-3.116, 1.791, 10.299], [-9.328, 0.042, 12.537], [-10.846, 2.644, 12.538], [-12.375, 5.258, 12.584], [-7.812, 2.807, 12.589], [-3.078, 5.322, 12.569], [-1.506, 2.541, 12.613], [-4.697, 2.779, 12.589], [-6.261, 0.165, 12.63], [-10.071, 4.027, 14.844], [-11.428, 1.106, 14.866], [-8.716, 1.563, 14.867], [-3.16, 2.851, 14.872], [-0.361, 3.531, 14.93], [-4.565, 5.206, 14.88], [-7.353, 4.512, 14.93], [-1.746, 0.516, 14.923], [-5.979, 2.152, 14.949], [-9.389, 0.147, 17.274], [-8.002, 3.114, 17.294], [-6.608, 0.709, 17.317], [-12.141, 4.956, 17.287], [-10.773, 2.55, 17.266], [-2.472, 4.341, 17.304], [-1.1, 1.961, 17.306], [-5.221, 3.699, 17.31], [-3.845, 1.33, 17.294], [-10.072, 4.045, 19.687], [-8.703, 1.662, 19.672], [-7.319, 4.64, 19.689], [-0.392, 3.414, 19.706], [-11.443, 1.037, 19.704], [-3.163, 2.824, 19.69], [-1.773, 0.428, 19.704], [-5.937, 2.227, 19.678], [-4.546, 5.209, 19.669]]}}, {"contact_face": "(110)", "contact_strains_percent": [0.7, -6.0], "area_angstrom2": 58.5, "formula": "Al63N63Ta47", "electron_barrier_eV": 2.65, "hole_barrier_eV": 2.96, "interface_energy_J_per_m2": 2.0, "rough_electron_barrier_at_the_opposite_face_eV": 1.96, "k_mesh": [6, 4, 1], "largest_force_eV_per_angstrom": 0.047, "relaxation_settled": true, "thickest_mixed_layer_angstrom": 0.0, "contact_atoms": 47, "contact_atoms_over_3.6_angstrom_from_the_semiconductors": 32, "structure_from_the_learned_potential": {"lattice_angstrom": [[0.0, 5.38, 0.0], [-10.871, -2.69, 0.0], [1.723, 0.065, 36.795]], "species": ["Ta", "Ta", "Ta", "Ta", "Ta", "Ta", "Ta", "Ta", "Ta", "Ta", "Ta", "Ta", "Ta", "Ta", "Ta", "Ta", "N", "N", "N", "N", "N", "N", "N", "Al", "Al", "Al", "Al", "Al", "Al", "Al", "N", "N", "N", "N", "N", "N", "N", "Al", "Al", "Al", "Al", "Al", "Al", "Al", "N", "N", "N", "N", "N", "N", "N", "Al", "Al", "Al", "Al", "Al", "Al", "Al", "N", "N", "N", "N", "N", "N", "N", "Al", "Al", "Al", "Al", "Al", "Al", "Al", "N", "N", "N", "N", "N", "N", "N", "Al", "Al", "Al", "Al", "Al", "Al", "Al", "N", "N", "N", "N", "N", "N", "N", "Al", "Al", "Al", "Al", "Al", "Al", "Al", "N", "N", "N", "N", "N", "N", "N", "Al", "Al", "Al", "Al", "Al", "Al", "Al", "N", "N", "N", "N", "N", "N", "N", "Al", "Al", "Al", "Al", "Al", "Al", "Al", "N", "N", "N", "N", "N", "N", "N", "Al", "Al", "Al", "Al", "Al", "Al", "Al", "Ta", "Ta", "Ta", "Ta", "Ta", "Ta", "Ta", "Ta", "Ta", "Ta", "Ta", "Ta", "Ta", "Ta", "Ta", "Ta", "Ta", "Ta", "Ta", "Ta", "Ta", "Ta", "Ta", "Ta", "Ta", "Ta", "Ta", "Ta", "Ta", "Ta", "Ta"], "cartesian_positions_angstrom": [[-7.342, -1.08, -14.793], [-8.697, 1.295, -14.782], [-5.982, 1.94, -14.785], [-10.055, -1.715, -14.758], [-4.61, -0.399, -14.749], [-0.537, 3.324, -14.735], [-1.907, 0.266, -14.718], [-3.256, 2.619, -14.726], [-5.266, 3.349, -12.462], [-1.228, 1.89, -12.404], [-6.608, 0.329, -12.382], [-3.922, 1.057, -12.352], [-7.964, 2.755, -12.309], [-2.585, 4.166, -12.313], [-10.723, 2.254, -12.312], [-9.328, -0.153, -12.294], [-4.638, 2.68, -10.388], [-3.094, 0.002, -10.367], [-1.553, 2.708, -10.344], [-6.215, 0.012, -10.289], [-10.866, 2.668, -10.23], [-7.768, 2.689, -10.224], [-9.324, -0.018, -10.207], [-4.65, -0.888, -9.708], [-3.085, 1.807, -9.687], [-6.197, 1.805, -9.68], [-7.756, -0.897, -9.644], [-10.868, -0.907, -9.64], [-1.539, 4.486, -9.638], [-9.307, 1.777, -9.622], [-4.653, -0.902, -7.83], [-3.107, 1.79, -7.82], [-6.198, 1.795, -7.803], [-1.565, 4.478, -7.783], [-0.015, 1.792, -7.775], [-7.758, -0.896, -7.773], [-9.319, 1.791, -7.757], [-6.204, 0.001, -7.176], [-4.656, 2.692, -7.176], [-3.114, 0.0, -7.172], [-7.756, 2.688, -7.162], [-9.318, -0.006, -7.155], [-0.004, -0.003, -7.154], [-1.561, 2.686, -7.157], [-9.319, -0.005, -5.277], [-6.205, 0.0, -5.292], [-7.76, 2.687, -5.282], [-3.11, 0.002, -5.293], [-4.656, 2.692, -5.295], [-0.004, -0.002, -5.278], [-1.559, 2.688, -5.282], [-0.002, 1.792, -4.668], [-7.762, -0.898, -4.672], [-9.317, 1.791, -4.671], [-4.659, -0.897, -4.671], [-6.209, 1.792, -4.672], [-1.557, 4.483, -4.669], [-3.109, 1.793, -4.669], [0.0, 1.793, -2.781], [-7.765, -0.897, -2.781], [-9.318, 1.793, -2.781], [-4.659, -0.897, -2.781], [-6.212, 1.793, -2.781], [-1.553, 4.483, -2.781], [-3.106, 1.793, -2.781], [-9.318, 0.0, -2.193], [-6.212, 0.0, -2.193], [-7.765, 2.69, -2.193], [-3.106, 0.0, -2.193], [-4.659, 2.69, -2.193], [0.0, 0.0, -2.193], [-1.553, 2.69, -2.193], [-9.318, 0.0, -0.294], [-6.212, 0.0, -0.294], [-7.765, 2.69, -0.294], [-3.106, 0.0, -0.294], [-4.659, 2.69, -0.294], [0.0, 0.0, -0.294], [-1.553, 2.69, -0.294], [0.0, 1.793, 0.294], [-7.765, -0.897, 0.294], [-9.318, 1.793, 0.294], [-4.659, -0.897, 0.294], [-6.212, 1.793, 0.294], [-1.553, 4.483, 0.294], [-3.106, 1.793, 0.294], [0.0, 1.793, 2.193], [-7.765, -0.897, 2.193], [-9.318, 1.793, 2.193], [-4.659, -0.897, 2.193], [-6.212, 1.793, 2.193], [-1.553, 4.483, 2.193], [-3.106, 1.793, 2.193], [-9.318, 0.0, 2.781], [-6.212, 0.0, 2.781], [-7.765, 2.69, 2.781], [-3.106, 0.0, 2.781], [-4.659, 2.69, 2.781], [0.0, 0.0, 2.781], [-1.553, 2.69, 2.781], [-9.317, 0.002, 4.691], [-6.21, -0.0, 4.691], [-7.764, 2.691, 4.69], [-3.108, -0.001, 4.694], [-4.659, 2.688, 4.693], [-0.001, 0.002, 4.692], [-1.555, 2.69, 4.694], [0.001, 1.797, 5.257], [-7.763, -0.895, 5.259], [-9.316, 1.797, 5.257], [-4.661, -0.9, 5.262], [-6.212, 1.792, 5.26], [-1.554, 4.484, 5.259], [-3.108, 1.792, 5.261], [-9.316, 1.804, 7.176], [-10.868, -0.887, 7.179], [-1.551, 4.484, 7.184], [-6.214, 1.789, 7.181], [-7.764, -0.892, 7.179], [-3.106, 1.788, 7.187], [-4.662, -0.905, 7.186], [0.003, 0.01, 7.724], [-1.554, 2.69, 7.729], [-9.313, 0.014, 7.725], [-3.11, -0.008, 7.734], [-7.761, 2.697, 7.734], [-4.664, 2.68, 7.741], [-6.212, -0.001, 7.743], [0.003, 0.026, 9.654], [-9.31, 0.034, 9.652], [-1.555, 2.687, 9.664], [-7.76, 2.707, 9.66], [-3.112, -0.028, 9.667], [-4.666, 2.659, 9.672], [-6.21, -0.007, 9.673], [-1.538, 4.484, 10.204], [-10.852, -0.868, 10.211], [-9.313, 1.829, 10.226], [-3.104, 1.764, 10.22], [-7.773, -0.877, 10.243], [-4.666, -0.933, 10.247], [-6.23, 1.783, 10.265], [-1.549, 2.703, 12.408], [-0.046, 0.109, 12.435], [-3.061, -0.088, 12.43], [-6.147, -0.116, 12.473], [-4.606, 2.515, 12.462], [-9.39, 0.18, 12.481], [-7.826, 2.812, 12.488], [-2.219, 1.228, 14.762], [-0.876, 4.169, 14.766], [-3.576, 3.63, 14.798], [-10.392, -0.918, 14.816], [-7.66, -0.179, 14.842], [-6.306, 2.899, 14.836], [-4.918, 0.608, 14.873], [-9.048, 2.109, 14.884], [-8.336, -1.684, 17.245], [-6.982, 1.356, 17.24], [-0.188, 0.326, 17.211], [-9.702, 0.651, 17.233], [-2.901, -0.305, 17.198], [-1.543, 2.7, 17.199], [-5.626, -0.982, 17.232], [-4.257, 2.062, 17.214], [-9.025, 2.19, 19.645], [-7.66, -0.16, 19.636], [-0.864, 4.209, 19.64], [-10.382, -0.836, 19.647], [-3.568, 3.544, 19.62], [-2.212, 1.185, 19.63], [-6.299, 2.871, 19.625], [-4.93, 0.52, 19.618]]}, "structure_relaxed_in_r2scan": {"lattice_angstrom": [[0.0, 5.38, 0.0], [-10.871, -2.69, 0.0], [1.716, 0.08, 36.89]], "species": ["Ta", "Ta", "Ta", "Ta", "Ta", "Ta", "Ta", "Ta", "Ta", "Ta", "Ta", "Ta", "Ta", "Ta", "Ta", "Ta", "N", "N", "N", "N", "N", "N", "N", "Al", "Al", "Al", "Al", "Al", "Al", "Al", "N", "N", "N", "N", "N", "N", "N", "Al", "Al", "Al", "Al", "Al", "Al", "Al", "N", "N", "N", "N", "N", "N", "N", "Al", "Al", "Al", "Al", "Al", "Al", "Al", "N", "N", "N", "N", "N", "N", "N", "Al", "Al", "Al", "Al", "Al", "Al", "Al", "N", "N", "N", "N", "N", "N", "N", "Al", "Al", "Al", "Al", "Al", "Al", "Al", "N", "N", "N", "N", "N", "N", "N", "Al", "Al", "Al", "Al", "Al", "Al", "Al", "N", "N", "N", "N", "N", "N", "N", "Al", "Al", "Al", "Al", "Al", "Al", "Al", "N", "N", "N", "N", "N", "N", "N", "Al", "Al", "Al", "Al", "Al", "Al", "Al", "N", "N", "N", "N", "N", "N", "N", "Al", "Al", "Al", "Al", "Al", "Al", "Al", "Ta", "Ta", "Ta", "Ta", "Ta", "Ta", "Ta", "Ta", "Ta", "Ta", "Ta", "Ta", "Ta", "Ta", "Ta", "Ta", "Ta", "Ta", "Ta", "Ta", "Ta", "Ta", "Ta", "Ta", "Ta", "Ta", "Ta", "Ta", "Ta", "Ta", "Ta"], "cartesian_positions_angstrom": [[-7.349, -1.07, -14.79], [-8.698, 1.295, -14.772], [-5.993, 1.949, -14.801], [-10.05, -1.727, -14.758], [-4.622, -0.399, -14.77], [-0.533, 3.302, -14.736], [-1.898, 0.253, -14.722], [-3.256, 2.61, -14.736], [-5.292, 3.366, -12.495], [-1.233, 1.861, -12.396], [-6.626, 0.337, -12.353], [-3.942, 1.056, -12.339], [-7.962, 2.768, -12.264], [-2.614, 4.149, -12.269], [-10.726, 2.249, -12.31], [-9.345, -0.154, -12.263], [-4.623, 2.7, -10.345], [-3.091, 0.002, -10.343], [-1.557, 2.69, -10.295], [-6.217, 0.035, -10.236], [-10.873, 2.662, -10.191], [-7.774, 2.706, -10.18], [-9.329, -0.015, -10.17], [-4.655, -0.88, -9.711], [-3.086, 1.807, -9.672], [-6.19, 1.83, -9.692], [-7.756, -0.879, -9.648], [-10.872, -0.912, -9.645], [-1.537, 4.479, -9.634], [-9.311, 1.782, -9.631], [-4.652, -0.896, -7.799], [-3.109, 1.788, -7.782], [-6.196, 1.805, -7.777], [-1.567, 4.475, -7.753], [-0.013, 1.79, -7.747], [-7.758, -0.89, -7.746], [-9.317, 1.792, -7.733], [-6.204, 0.009, -7.186], [-4.657, 2.697, -7.179], [-3.115, -0.002, -7.171], [-7.756, 2.692, -7.174], [-9.318, -0.004, -7.164], [-0.002, -0.005, -7.162], [-1.559, 2.683, -7.16], [-9.319, -0.004, -5.266], [-6.205, 0.004, -5.281], [-7.76, 2.689, -5.271], [-3.109, 0.002, -5.276], [-4.655, 2.694, -5.279], [-0.004, -0.002, -5.266], [-1.558, 2.689, -5.268], [-0.0, 1.792, -4.677], [-7.761, -0.896, -4.683], [-9.315, 1.792, -4.681], [-4.66, -0.895, -4.678], [-6.209, 1.795, -4.682], [-1.555, 4.483, -4.677], [-3.109, 1.794, -4.676], [0.0, 1.793, -2.781], [-7.765, -0.897, -2.781], [-9.318, 1.793, -2.781], [-4.659, -0.897, -2.781], [-6.212, 1.793, -2.781], [-1.553, 4.483, -2.781], [-3.106, 1.793, -2.781], [-9.318, 0.0, -2.193], [-6.212, 0.0, -2.193], [-7.765, 2.69, -2.193], [-3.106, 0.0, -2.193], [-4.659, 2.69, -2.193], [0.0, 0.0, -2.193], [-1.553, 2.69, -2.193], [-9.318, 0.0, -0.294], [-6.212, 0.0, -0.294], [-7.765, 2.69, -0.294], [-3.106, 0.0, -0.294], [-4.659, 2.69, -0.294], [0.0, 0.0, -0.294], [-1.553, 2.69, -0.294], [0.0, 1.793, 0.294], [-7.765, -0.897, 0.294], [-9.318, 1.793, 0.294], [-4.659, -0.897, 0.294], [-6.212, 1.793, 0.294], [-1.553, 4.483, 0.294], [-3.106, 1.793, 0.294], [0.0, 1.793, 2.193], [-7.765, -0.897, 2.193], [-9.318, 1.793, 2.193], [-4.659, -0.897, 2.193], [-6.212, 1.793, 2.193], [-1.553, 4.483, 2.193], [-3.106, 1.793, 2.193], [-9.318, 0.0, 2.781], [-6.212, 0.0, 2.781], [-7.765, 2.69, 2.781], [-3.106, 0.0, 2.781], [-4.659, 2.69, 2.781], [0.0, 0.0, 2.781], [-1.553, 2.69, 2.781], [-9.318, 0.0, 4.678], [-6.211, -0.001, 4.678], [-7.764, 2.69, 4.677], [-3.106, -0.001, 4.681], [-4.658, 2.688, 4.68], [-0.001, 0.001, 4.679], [-1.554, 2.69, 4.68], [-0.001, 1.795, 5.272], [-7.764, -0.896, 5.271], [-9.317, 1.795, 5.27], [-4.659, -0.898, 5.275], [-6.212, 1.792, 5.273], [-1.553, 4.482, 5.275], [-3.106, 1.792, 5.276], [-9.317, 1.799, 7.165], [-10.871, -0.892, 7.171], [-1.552, 4.482, 7.178], [-6.214, 1.79, 7.171], [-7.765, -0.895, 7.167], [-3.104, 1.788, 7.179], [-4.66, -0.902, 7.175], [0.003, 0.005, 7.761], [-1.552, 2.688, 7.772], [-9.315, 0.007, 7.758], [-3.108, -0.007, 7.771], [-7.765, 2.693, 7.765], [-4.662, 2.683, 7.768], [-6.214, -0.002, 7.769], [0.006, 0.015, 9.658], [-9.314, 0.018, 9.649], [-1.552, 2.689, 9.678], [-7.766, 2.698, 9.66], [-3.11, -0.018, 9.673], [-4.663, 2.671, 9.664], [-6.214, -0.007, 9.665], [-1.539, 4.49, 10.273], [-10.851, -0.881, 10.277], [-9.316, 1.808, 10.282], [-3.11, 1.775, 10.28], [-7.775, -0.885, 10.291], [-4.668, -0.923, 10.29], [-6.223, 1.786, 10.295], [-1.547, 2.692, 12.532], [-0.033, 0.092, 12.575], [-3.071, -0.084, 12.557], [-6.174, -0.064, 12.572], [-4.618, 2.547, 12.591], [-9.36, 0.152, 12.612], [-7.803, 2.766, 12.58], [-2.207, 1.223, 14.853], [-0.883, 4.17, 14.86], [-3.545, 3.625, 14.903], [-10.42, -0.918, 14.92], [-7.675, -0.163, 14.876], [-6.291, 2.888, 14.868], [-4.888, 0.589, 14.934], [-9.075, 2.129, 14.949], [-8.334, -1.681, 17.331], [-6.98, 1.365, 17.31], [-0.178, 0.33, 17.313], [-9.696, 0.665, 17.333], [-2.911, -0.306, 17.302], [-1.54, 2.702, 17.298], [-5.63, -0.976, 17.314], [-4.262, 2.056, 17.313], [-9.023, 2.198, 19.746], [-7.66, -0.158, 19.735], [-0.864, 4.214, 19.745], [-10.388, -0.826, 19.755], [-3.567, 3.544, 19.725], [-2.212, 1.182, 19.735], [-6.304, 2.887, 19.719], [-4.937, 0.528, 19.712]]}}], "run_times": ["structure search with the learned potential PET-MAD, 4 runs (71 to 197 atoms): 494 to 1,203 s each on 16 vCPUs (AMD EPYC, Intel Xeon).", "r²SCAN relaxation in our DFT code, 2 runs (173 to 197 atoms): 283 to 733 s each on 16 vCPUs (AMD EPYC).", "r²SCAN single point in our DFT code (197 atoms): 702 s on 16 vCPUs (AMD EPYC).", "r²SCAN single point in our DFT code (173 atoms): 178 s on 16 vCPUs (AMD EPYC)."]}